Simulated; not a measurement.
{"formula": "Sr2SnGeTe5", "space_group": "Cmc2_1", "property": "electric field gradients and quadrupole couplings", "method": {"name": "r²SCAN+rVV10", "program": "dft", "known_error": "In our tests on 74 crystals, 83 quadrupole couplings of various elements lay typically 10% from the measured ones, and within 25% four times in five, though small ones can be far off."}, "notes": ["The gradients are for atoms at rest. Vzz is the tensor's principal value of largest size. A coupling is the size of eQVzz/h, for the isotope's tabulated quadrupole moment Q (Stone, IAEA, INDC(NDS)-0833, 2021). A site's number counts its element's sites in the structure's order.", "Spin–orbit coupling is left out, which can move the gradients at and beside Sn and Te. In our tests it moved some heavy elements' by next to nothing, and Bi's in Bi₂Se₃ by over half."], "caution": "Some of these results are doubtful; see the notes after them.", "values": {"sites": {"Sr1": {"Vzz_1e21_V_per_m2": 1.14, "asymmetry": 0.38, "isotope": "87Sr", "quadrupole_coupling_size_MHz": 8.39, "highest_NQR_line_MHz": 1.38}, "Sr2": {"Vzz_1e21_V_per_m2": -3.22, "asymmetry": 0.66, "isotope": "87Sr", "quadrupole_coupling_size_MHz": 23.7, "highest_NQR_line_MHz": 3.81}, "Sn": {"Vzz_1e21_V_per_m2": -5.21, "asymmetry": 0.22}, "Ge": {"Vzz_1e21_V_per_m2": -3.14, "asymmetry": 0.93, "Vzz_axis": "at 17° to its shortest bond (to Te)", "isotope": "73Ge", "quadrupole_coupling_size_MHz": 14.9, "highest_NQR_line_MHz": 2.29}, "Te1": {"Vzz_1e21_V_per_m2": -48.7, "asymmetry": 0.95}, "Te2": {"Vzz_1e21_V_per_m2": -24.4, "asymmetry": 0.01}, "Te3": {"Vzz_1e21_V_per_m2": 44.4, "asymmetry": 0.02}, "Te4": {"Vzz_1e21_V_per_m2": 28.0, "asymmetry": 0.23}, "Te5": {"Vzz_1e21_V_per_m2": 51.6, "asymmetry": 0.07}}}, "structure": {"cell": {"a": 4.445, "b": 20.083, "c": 13.377}, "sites": [["Sr", "4a", 0, 0.1185, 0], ["Sr", "4a", 0, 0.1227, 0.3603], ["Sn", "4a", 0, 0.2102, 0.6538], ["Ge", "4a", 0, 0.434, 0.2469], ["Te", "4a", 0, 0.0418, 0.6378], ["Te", "4a", 0, 0.2886, 0.999], ["Te", "4a", 0, 0.315, 0.3249], ["Te", "4a", 0, 0.3554, 0.6782], ["Te", "4a", 0, 0.4989, 0.9127]], "relaxed_in": "r²SCAN+rVV10", "starting_structure": "a calculated one from the Alexandria database"}, "ground_state": {"method": "r²SCAN+rVV10", "program": "dft", "energy_above_hull_meV_per_atom": 28, "magnetic_order": "none"}, "notes_on_the_results": {"notes": ["By Löwdin's projections, Ge's p orbital along the axis of Vzz holds 0.81 electrons, and the two across it 0.80 each on average. These counts move charge from anions to cations, so they compare only between sites with like neighbours, and to about 0.03 electron. In our tests an imbalance of under 0.2 electron followed the gradient poorly.", "At Sr1, Sr2, Sn, Te1, Te2, Te3, Te4 and Te5, a coarser mesh of k-points may change the gradient by up to a quarter, or by 0.04 × 10²¹ V/m² where it is small.", "Where the asymmetry is near 1, Vzz's sign and axis say little."]}, "run_times": {"this_property": ["r²SCAN+rVV10 single point with electric field gradients, 2 runs (18 atoms): 36 s (144 k-points) and 78 s (432 k-points) on 16 vCPUs (AMD EPYC).", "r²SCAN+rVV10 single point (18 atoms, 144 k-points): 58 s on 16 vCPUs (AMD EPYC).", "Together these used 46 vCPU-minutes."]}}